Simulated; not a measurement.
{"series": "A film of a wurtzite-type crystal (0001), 8 cation planes thick, at the polar bulk's lattice, between Ti-ended TiN(111) electrodes, with 2/3 N added for each outermost cation at the top face", "what_changes": "the film", "about": "These values are gathered from the members' own records, and the series may have further members that aren't given here. A pair of members is compared in the methods that have both. The methods disagree on it if two put it in opposite orders, each by more than any stated margin, and it's otherwise too close to tell if one is within that margin. Signs are counted likewise. A percentage is null where the mean size is within the margin. Agreement between methods doesn't show that they're right.", "quantities": [{"quantity": "the electron barrier at the top electrode, with the polarisation pointing towards it, with HSE06's band edges, in eV", "methods_and_checks": ["Each is a shorted, periodic stack at 0 K, relaxed in r²SCAN+rVV10 in VASP from one domain, with interfaces that the learned potential PET-MAD proposed. The other methods are single points on that structure. The electrodes are strained onto the film, by amounts and in cells that can differ between members. An alloy is one ordered arrangement. A stack with an electrode of pure Fe, Co or Ni has collinear spin, and any other has no spin, even if it's magnetic. A barrier is the distance from the Fermi level to the film's band edge, extrapolated to its outermost cations along the straight line of the electrostatic potential at its middle's atoms, whose slope is the field. In a polar (001) fluorite that line is fitted with a tail from each face, which falls to 31% a plane, so its field is the one that the middle would have without the faces' distortions. The values with HSE06's edges are r²SCAN+rVV10's, moved by HSE06's shift of the edge in the film's bulk, so for one bulk their changes are r²SCAN+rVV10's own. These ideal interfaces miss our marks against measured ones, which are rough, oxidised and full of defects. Our 52 barriers with HSE06's edges are a mean of 0.6 eV (28%) off, counting three that we couldn't calculate as wholly wrong, and their changes between electrodes 0.47 eV (94%), with 71% of signs right. In GaN the Fermi level always came out too near the valence band, by up to 1.2 eV. In our own tests, HSE06 in the whole stack differed from its edges alone by a mean of 0.15 eV, and by up to 0.7 (25%). An electrode twice as thick moved two stacks' barriers by up to 0.07 eV (3%), and Quantum ESPRESSO matched VASP's PBEsol barriers to a mean of 0.01 eV (under 1%). Faces of nearly the same energy can have very different barriers, and the search can miss a lower one. Between HfO₂, Hf₀.₅Zr₀.₅O₂ and ZrO₂ on one electrode, beyond the usual shift between those films, 30% of the barriers differed by over 0.25 eV (14% of their mean), and the worst by 2.5 eV, which can reverse the change on switching. So such a difference may come from the face that was found, and not from the film or electrode."], "members": [{"member": "AlN", "note": "Its cell has 25 Å², with an electrode strained by up to 4%. The film is reconstructed at the face that the polarisation points towards, which can move a barrier by several tenths of an eV. It has doubts on a distorted electrode and spin.", "HSE06's edges on r²SCAN+rVV10's line-up": 3.05}, {"member": "Al₀.₆₇Sc₀.₃₃N", "note": "Its cell has 28 Å², with an electrode strained by up to 6%. It has doubts on a distorted electrode.", "HSE06's edges on r²SCAN+rVV10's line-up": 2.1}]}, {"quantity": "the electron barrier at the top electrode, with the polarisation pointing towards it, in eV", "methods_and_checks": ["Each is a shorted, periodic stack at 0 K, relaxed in r²SCAN+rVV10 in VASP from one domain, with interfaces that the learned potential PET-MAD proposed. The other methods are single points on that structure. The electrodes are strained onto the film, by amounts and in cells that can differ between members. An alloy is one ordered arrangement. A stack with an electrode of pure Fe, Co or Ni has collinear spin, and any other has no spin, even if it's magnetic. A barrier is the distance from the Fermi level to the film's band edge, extrapolated to its outermost cations along the straight line of the electrostatic potential at its middle's atoms, whose slope is the field. In a polar (001) fluorite that line is fitted with a tail from each face, which falls to 31% a plane, so its field is the one that the middle would have without the faces' distortions. These ideal interfaces miss our marks against measured ones, which are rough, oxidised and full of defects. Our 52 barriers with HSE06's edges are a mean of 0.6 eV (28%) off, counting three that we couldn't calculate as wholly wrong, and their changes between electrodes 0.47 eV (94%), with 71% of signs right. In GaN the Fermi level always came out too near the valence band, by up to 1.2 eV. In our own tests, HSE06 in the whole stack differed from its edges alone by a mean of 0.15 eV, and by up to 0.7 (25%). An electrode twice as thick moved two stacks' barriers by up to 0.07 eV (3%), and Quantum ESPRESSO matched VASP's PBEsol barriers to a mean of 0.01 eV (under 1%). Faces of nearly the same energy can have very different barriers, and the search can miss a lower one. Between HfO₂, Hf₀.₅Zr₀.₅O₂ and ZrO₂ on one electrode, beyond the usual shift between those films, 30% of the barriers differed by over 0.25 eV (14% of their mean), and the worst by 2.5 eV, which can reverse the change on switching. So such a difference may come from the face that was found, and not from the film or electrode."], "members": [{"member": "AlN", "note": "Its cell has 25 Å², with an electrode strained by up to 4%. The film is reconstructed at the face that the polarisation points towards, which can move a barrier by several tenths of an eV. It has doubts on a distorted electrode and spin.", "r²SCAN+rVV10": 2.96, "PBEsol": 2.57, "LDA": 2.69, "RPBE": 2.63, "TASK": 3.7}, {"member": "Al₀.₆₇Sc₀.₃₃N", "note": "Its cell has 28 Å², with an electrode strained by up to 6%. It has doubts on a distorted electrode.", "r²SCAN+rVV10": 1.76, "PBEsol": 1.47, "LDA": 1.42, "RPBE": 1.57, "TASK": 2.14}], "agreement": {"margin": 0.05, "all methods": {"on_each_member's_sign": {"agree": 2, "disagree": 0}, "on_each_pair's_order": {"agree": 1, "disagree": 0}}, "PBEsol against r²SCAN+rVV10": {"on_each_member's_sign": {"agree": 2, "disagree": 0}, "on_each_pair's_order": {"agree": 1, "disagree": 0}, "mean_difference": -0.34, "mean_absolute_difference_as_percent_of_the_mean_size": 14.4, "mean_absolute_difference_in_changes_between_members_as_percent_of_their_mean_size": 8.3}, "LDA against r²SCAN+rVV10": {"on_each_member's_sign": {"agree": 2, "disagree": 0}, "on_each_pair's_order": {"agree": 1, "disagree": 0}, "mean_difference": -0.305, "mean_absolute_difference_as_percent_of_the_mean_size": 12.9, "mean_absolute_difference_in_changes_between_members_as_percent_of_their_mean_size": 5.8}, "RPBE against r²SCAN+rVV10": {"on_each_member's_sign": {"agree": 2, "disagree": 0}, "on_each_pair's_order": {"agree": 1, "disagree": 0}, "mean_difference": -0.26, "mean_absolute_difference_as_percent_of_the_mean_size": 11.0, "mean_absolute_difference_in_changes_between_members_as_percent_of_their_mean_size": 11.7}, "TASK against r²SCAN+rVV10": {"on_each_member's_sign": {"agree": 2, "disagree": 0}, "on_each_pair's_order": {"agree": 1, "disagree": 0}, "mean_difference": 0.56, "mean_absolute_difference_as_percent_of_the_mean_size": 23.7, "mean_absolute_difference_in_changes_between_members_as_percent_of_their_mean_size": 30.0}}}, {"quantity": "the electron barrier at the top electrode, with the polarisation pointing away from it, with HSE06's band edges, in eV", "methods_and_checks": ["Each is a shorted, periodic stack at 0 K, relaxed in r²SCAN+rVV10 in VASP from one domain, with interfaces that the learned potential PET-MAD proposed. The other methods are single points on that structure. The electrodes are strained onto the film, by amounts and in cells that can differ between members. An alloy is one ordered arrangement. A stack with an electrode of pure Fe, Co or Ni has collinear spin, and any other has no spin, even if it's magnetic. A barrier is the distance from the Fermi level to the film's band edge, extrapolated to its outermost cations along the straight line of the electrostatic potential at its middle's atoms, whose slope is the field. In a polar (001) fluorite that line is fitted with a tail from each face, which falls to 31% a plane, so its field is the one that the middle would have without the faces' distortions. The values with HSE06's edges are r²SCAN+rVV10's, moved by HSE06's shift of the edge in the film's bulk, so for one bulk their changes are r²SCAN+rVV10's own. These ideal interfaces miss our marks against measured ones, which are rough, oxidised and full of defects. Our 52 barriers with HSE06's edges are a mean of 0.6 eV (28%) off, counting three that we couldn't calculate as wholly wrong, and their changes between electrodes 0.47 eV (94%), with 71% of signs right. In GaN the Fermi level always came out too near the valence band, by up to 1.2 eV. In our own tests, HSE06 in the whole stack differed from its edges alone by a mean of 0.15 eV, and by up to 0.7 (25%). An electrode twice as thick moved two stacks' barriers by up to 0.07 eV (3%), and Quantum ESPRESSO matched VASP's PBEsol barriers to a mean of 0.01 eV (under 1%). Faces of nearly the same energy can have very different barriers, and the search can miss a lower one. Between HfO₂, Hf₀.₅Zr₀.₅O₂ and ZrO₂ on one electrode, beyond the usual shift between those films, 30% of the barriers differed by over 0.25 eV (14% of their mean), and the worst by 2.5 eV, which can reverse the change on switching. So such a difference may come from the face that was found, and not from the film or electrode."], "members": [{"member": "AlN", "note": "Its cell has 25 Å², with an electrode strained by up to 4%. The film is reconstructed at the face that the polarisation points towards, which can move a barrier by several tenths of an eV. It has doubts on a distorted electrode and spin.", "HSE06's edges on r²SCAN+rVV10's line-up": 3.23}, {"member": "Al₀.₆₇Sc₀.₃₃N", "note": "Its cell has 28 Å², with an electrode strained by up to 6%. It has doubts on a distorted electrode.", "HSE06's edges on r²SCAN+rVV10's line-up": 2.2}]}, {"quantity": "the electron barrier at the top electrode, with the polarisation pointing away from it, in eV", "methods_and_checks": ["Each is a shorted, periodic stack at 0 K, relaxed in r²SCAN+rVV10 in VASP from one domain, with interfaces that the learned potential PET-MAD proposed. The other methods are single points on that structure. The electrodes are strained onto the film, by amounts and in cells that can differ between members. An alloy is one ordered arrangement. A stack with an electrode of pure Fe, Co or Ni has collinear spin, and any other has no spin, even if it's magnetic. A barrier is the distance from the Fermi level to the film's band edge, extrapolated to its outermost cations along the straight line of the electrostatic potential at its middle's atoms, whose slope is the field. In a polar (001) fluorite that line is fitted with a tail from each face, which falls to 31% a plane, so its field is the one that the middle would have without the faces' distortions. These ideal interfaces miss our marks against measured ones, which are rough, oxidised and full of defects. Our 52 barriers with HSE06's edges are a mean of 0.6 eV (28%) off, counting three that we couldn't calculate as wholly wrong, and their changes between electrodes 0.47 eV (94%), with 71% of signs right. In GaN the Fermi level always came out too near the valence band, by up to 1.2 eV. In our own tests, HSE06 in the whole stack differed from its edges alone by a mean of 0.15 eV, and by up to 0.7 (25%). An electrode twice as thick moved two stacks' barriers by up to 0.07 eV (3%), and Quantum ESPRESSO matched VASP's PBEsol barriers to a mean of 0.01 eV (under 1%). Faces of nearly the same energy can have very different barriers, and the search can miss a lower one. Between HfO₂, Hf₀.₅Zr₀.₅O₂ and ZrO₂ on one electrode, beyond the usual shift between those films, 30% of the barriers differed by over 0.25 eV (14% of their mean), and the worst by 2.5 eV, which can reverse the change on switching. So such a difference may come from the face that was found, and not from the film or electrode."], "members": [{"member": "AlN", "note": "Its cell has 25 Å², with an electrode strained by up to 4%. The film is reconstructed at the face that the polarisation points towards, which can move a barrier by several tenths of an eV. It has doubts on a distorted electrode and spin.", "r²SCAN+rVV10": 3.14, "PBEsol": 2.68, "LDA": 2.8, "RPBE": 2.75, "TASK": 3.93}, {"member": "Al₀.₆₇Sc₀.₃₃N", "note": "Its cell has 28 Å², with an electrode strained by up to 6%. It has doubts on a distorted electrode.", "r²SCAN+rVV10": 1.86, "PBEsol": 1.62, "LDA": 1.6, "RPBE": 1.71, "TASK": 2.24}], "agreement": {"margin": 0.05, "all methods": {"on_each_member's_sign": {"agree": 2, "disagree": 0}, "on_each_pair's_order": {"agree": 1, "disagree": 0}}, "PBEsol against r²SCAN+rVV10": {"on_each_member's_sign": {"agree": 2, "disagree": 0}, "on_each_pair's_order": {"agree": 1, "disagree": 0}, "mean_difference": -0.35, "mean_absolute_difference_as_percent_of_the_mean_size": 14.0, "mean_absolute_difference_in_changes_between_members_as_percent_of_their_mean_size": 17.2}, "LDA against r²SCAN+rVV10": {"on_each_member's_sign": {"agree": 2, "disagree": 0}, "on_each_pair's_order": {"agree": 1, "disagree": 0}, "mean_difference": -0.3, "mean_absolute_difference_as_percent_of_the_mean_size": 12.0, "mean_absolute_difference_in_changes_between_members_as_percent_of_their_mean_size": 6.3}, "RPBE against r²SCAN+rVV10": {"on_each_member's_sign": {"agree": 2, "disagree": 0}, "on_each_pair's_order": {"agree": 1, "disagree": 0}, "mean_difference": -0.27, "mean_absolute_difference_as_percent_of_the_mean_size": 10.8, "mean_absolute_difference_in_changes_between_members_as_percent_of_their_mean_size": 18.8}, "TASK against r²SCAN+rVV10": {"on_each_member's_sign": {"agree": 2, "disagree": 0}, "on_each_pair's_order": {"agree": 1, "disagree": 0}, "mean_difference": 0.585, "mean_absolute_difference_as_percent_of_the_mean_size": 23.4, "mean_absolute_difference_in_changes_between_members_as_percent_of_their_mean_size": 32.0}}}, {"quantity": "the upward polarisation in the film's middle, as a share of the bulk's at the same strain, after relaxing from the upward state", "methods_and_checks": ["Each is a shorted, periodic stack at 0 K, relaxed in r²SCAN+rVV10 in VASP from one domain, with interfaces that the learned potential PET-MAD proposed. The other methods are single points on that structure. The electrodes are strained onto the film, by amounts and in cells that can differ between members. An alloy is one ordered arrangement. A stack with an electrode of pure Fe, Co or Ni has collinear spin, and any other has no spin, even if it's magnetic. The barriers' changes on switching also miss our mark. Eight are a mean of 0.7 eV (130%) from measured ones, which is worse than guessing no change. SrRuO₃'s screening length on BaTiO₃ is 2.1 and 3.4 times two measured ones. An electrode twice as thick moved two stacks' changes by 0.05 eV (14 and 10%). Faces of nearly the same energy can have very different barriers, and the search can miss a lower one. Between HfO₂, Hf₀.₅Zr₀.₅O₂ and ZrO₂ on one electrode, beyond the usual shift between those films, 30% of the barriers differed by over 0.25 eV (14% of their mean), and the worst by 2.5 eV, which can reverse the change on switching. So such a difference may come from the face that was found, and not from the film or electrode."], "members": [{"member": "AlN", "note": "Its cell has 25 Å², with an electrode strained by up to 4%. The film is reconstructed at the face that the polarisation points towards, which can move a barrier by several tenths of an eV. It has doubts on a distorted electrode and spin.", "r²SCAN+rVV10": 1.02}, {"member": "Al₀.₆₇Sc₀.₃₃N", "note": "Its cell has 28 Å², with an electrode strained by up to 6%. It has doubts on a distorted electrode.", "r²SCAN+rVV10": 1.05}]}, {"quantity": "the downward polarisation in the film's middle, as a share of the bulk's at the same strain, after relaxing from the downward state", "methods_and_checks": ["Each is a shorted, periodic stack at 0 K, relaxed in r²SCAN+rVV10 in VASP from one domain, with interfaces that the learned potential PET-MAD proposed. The other methods are single points on that structure. The electrodes are strained onto the film, by amounts and in cells that can differ between members. An alloy is one ordered arrangement. A stack with an electrode of pure Fe, Co or Ni has collinear spin, and any other has no spin, even if it's magnetic. The barriers' changes on switching also miss our mark. Eight are a mean of 0.7 eV (130%) from measured ones, which is worse than guessing no change. SrRuO₃'s screening length on BaTiO₃ is 2.1 and 3.4 times two measured ones. An electrode twice as thick moved two stacks' changes by 0.05 eV (14 and 10%). Faces of nearly the same energy can have very different barriers, and the search can miss a lower one. Between HfO₂, Hf₀.₅Zr₀.₅O₂ and ZrO₂ on one electrode, beyond the usual shift between those films, 30% of the barriers differed by over 0.25 eV (14% of their mean), and the worst by 2.5 eV, which can reverse the change on switching. So such a difference may come from the face that was found, and not from the film or electrode."], "members": [{"member": "AlN", "note": "Its cell has 25 Å², with an electrode strained by up to 4%. The film is reconstructed at the face that the polarisation points towards, which can move a barrier by several tenths of an eV. It has doubts on a distorted electrode and spin.", "r²SCAN+rVV10": 0.99}, {"member": "Al₀.₆₇Sc₀.₃₃N", "note": "Its cell has 28 Å², with an electrode strained by up to 6%. It has doubts on a distorted electrode.", "r²SCAN+rVV10": 1.01}]}, {"quantity": "the top electrode's electron barrier with the polarisation pointing away from it, less that with it pointing towards it, in eV", "methods_and_checks": ["Each is a shorted, periodic stack at 0 K, relaxed in r²SCAN+rVV10 in VASP from one domain, with interfaces that the learned potential PET-MAD proposed. The other methods are single points on that structure. The electrodes are strained onto the film, by amounts and in cells that can differ between members. An alloy is one ordered arrangement. A stack with an electrode of pure Fe, Co or Ni has collinear spin, and any other has no spin, even if it's magnetic. A barrier is the distance from the Fermi level to the film's band edge, extrapolated to its outermost cations along the straight line of the electrostatic potential at its middle's atoms, whose slope is the field. In a polar (001) fluorite that line is fitted with a tail from each face, which falls to 31% a plane, so its field is the one that the middle would have without the faces' distortions. A cubic electrode on a perovskite starts from one registry in both polarities, and otherwise each polarity has its own lowest interfaces. A change in their bonding can outweigh the imperfect screening, and reverse the sign. The barriers' changes on switching also miss our mark. Eight are a mean of 0.7 eV (130%) from measured ones, which is worse than guessing no change. SrRuO₃'s screening length on BaTiO₃ is 2.1 and 3.4 times two measured ones. An electrode twice as thick moved two stacks' changes by 0.05 eV (14 and 10%). Faces of nearly the same energy can have very different barriers, and the search can miss a lower one. Between HfO₂, Hf₀.₅Zr₀.₅O₂ and ZrO₂ on one electrode, beyond the usual shift between those films, 30% of the barriers differed by over 0.25 eV (14% of their mean), and the worst by 2.5 eV, which can reverse the change on switching. So such a difference may come from the face that was found, and not from the film or electrode."], "members": [{"member": "AlN", "note": "Its cell has 25 Å², with an electrode strained by up to 4%. The film is reconstructed at the face that the polarisation points towards, which can move a barrier by several tenths of an eV. It has doubts on a distorted electrode and spin.", "r²SCAN+rVV10": 0.19, "PBEsol": 0.11, "LDA": 0.11, "RPBE": 0.12, "TASK": 0.24}, {"member": "Al₀.₆₇Sc₀.₃₃N", "note": "Its cell has 28 Å², with an electrode strained by up to 6%. It has doubts on a distorted electrode.", "r²SCAN+rVV10": 0.1, "PBEsol": 0.15, "LDA": 0.18, "RPBE": 0.14, "TASK": 0.1}], "agreement": {"margin": 0.05, "all methods": {"on_each_member's_sign": {"agree": 2, "disagree": 0}, "on_each_pair's_order": {"agree": 0, "disagree": 1}}, "PBEsol against r²SCAN+rVV10": {"on_each_member's_sign": {"agree": 2, "disagree": 0}, "on_each_pair's_order": {"agree": 0, "disagree": 0, "too_close_to_tell": 1}, "mean_difference": -0.015, "mean_absolute_difference_as_percent_of_the_mean_size": 44.8, "mean_absolute_difference_in_changes_between_members_as_percent_of_their_mean_size": 144.4}, "LDA against r²SCAN+rVV10": {"on_each_member's_sign": {"agree": 2, "disagree": 0}, "on_each_pair's_order": {"agree": 0, "disagree": 1}, "mean_difference": 0.0, "mean_absolute_difference_as_percent_of_the_mean_size": 55.2, "mean_absolute_difference_in_changes_between_members_as_percent_of_their_mean_size": 177.8}, "RPBE against r²SCAN+rVV10": {"on_each_member's_sign": {"agree": 2, "disagree": 0}, "on_each_pair's_order": {"agree": 0, "disagree": 0, "too_close_to_tell": 1}, "mean_difference": -0.015, "mean_absolute_difference_as_percent_of_the_mean_size": 37.9, "mean_absolute_difference_in_changes_between_members_as_percent_of_their_mean_size": 122.2}, "TASK against r²SCAN+rVV10": {"on_each_member's_sign": {"agree": 2, "disagree": 0}, "on_each_pair's_order": {"agree": 1, "disagree": 0}, "mean_difference": 0.025, "mean_absolute_difference_as_percent_of_the_mean_size": 17.2, "mean_absolute_difference_in_changes_between_members_as_percent_of_their_mean_size": 55.6}}}, {"quantity": "the top electrode's effective screening length, in Å", "methods_and_checks": ["Each is a shorted, periodic stack at 0 K, relaxed in r²SCAN+rVV10 in VASP from one domain, with interfaces that the learned potential PET-MAD proposed. The other methods are single points on that structure. The electrodes are strained onto the film, by amounts and in cells that can differ between members. An alloy is one ordered arrangement. A stack with an electrode of pure Fe, Co or Ni has collinear spin, and any other has no spin, even if it's magnetic. A barrier is the distance from the Fermi level to the film's band edge, extrapolated to its outermost cations along the straight line of the electrostatic potential at its middle's atoms, whose slope is the field. In a polar (001) fluorite that line is fitted with a tail from each face, which falls to 31% a plane, so its field is the one that the middle would have without the faces' distortions. The effective screening length is ε₀ times the barrier's change on switching, over the displacement field's. A cubic electrode on a perovskite starts from one registry in both polarities, and otherwise each polarity has its own lowest interfaces. A change in their bonding can outweigh the imperfect screening, and reverse the sign. The barriers' changes on switching also miss our mark. Eight are a mean of 0.7 eV (130%) from measured ones, which is worse than guessing no change. SrRuO₃'s screening length on BaTiO₃ is 2.1 and 3.4 times two measured ones. An electrode twice as thick moved two stacks' changes by 0.05 eV (14 and 10%). Faces of nearly the same energy can have very different barriers, and the search can miss a lower one. Between HfO₂, Hf₀.₅Zr₀.₅O₂ and ZrO₂ on one electrode, beyond the usual shift between those films, 30% of the barriers differed by over 0.25 eV (14% of their mean), and the worst by 2.5 eV, which can reverse the change on switching. So such a difference may come from the face that was found, and not from the film or electrode."], "members": [{"member": "AlN", "note": "Its cell has 25 Å², with an electrode strained by up to 4%. The film is reconstructed at the face that the polarisation points towards, which can move a barrier by several tenths of an eV. It has doubts on a distorted electrode and spin.", "r²SCAN+rVV10": 0.006}, {"member": "Al₀.₆₇Sc₀.₃₃N", "note": "Its cell has 28 Å², with an electrode strained by up to 6%. It has doubts on a distorted electrode.", "r²SCAN+rVV10": 0.004}]}, {"quantity": "the built-in voltage, as the top's electron barrier less the bottom's at no displacement field, in V", "methods_and_checks": ["Each is a shorted, periodic stack at 0 K, relaxed in r²SCAN+rVV10 in VASP from one domain, with interfaces that the learned potential PET-MAD proposed. The other methods are single points on that structure. The electrodes are strained onto the film, by amounts and in cells that can differ between members. An alloy is one ordered arrangement. A stack with an electrode of pure Fe, Co or Ni has collinear spin, and any other has no spin, even if it's magnetic. A barrier is the distance from the Fermi level to the film's band edge, extrapolated to its outermost cations along the straight line of the electrostatic potential at its middle's atoms, whose slope is the field. In a polar (001) fluorite that line is fitted with a tail from each face, which falls to 31% a plane, so its field is the one that the middle would have without the faces' distortions. The four built-in voltages that we checked against measurements were a mean of 1.3 V (about 190%) off, and two had the wrong sign. Faces of nearly the same energy can have very different barriers, and the search can miss a lower one. Between HfO₂, Hf₀.₅Zr₀.₅O₂ and ZrO₂ on one electrode, beyond the usual shift between those films, 30% of the barriers differed by over 0.25 eV (14% of their mean), and the worst by 2.5 eV, which can reverse the change on switching. So such a difference may come from the face that was found, and not from the film or electrode."], "members": [{"member": "AlN", "note": "Its cell has 25 Å², with an electrode strained by up to 4%. The film is reconstructed at the face that the polarisation points towards, which can move a barrier by several tenths of an eV. It has doubts on a distorted electrode and spin.", "r²SCAN+rVV10": 0.72, "PBEsol": 0.66, "LDA": 0.67, "RPBE": 0.66, "TASK": 0.78}, {"member": "Al₀.₆₇Sc₀.₃₃N", "note": "Its cell has 28 Å², with an electrode strained by up to 6%. It has doubts on a distorted electrode."}]}, {"quantity": "the energy polarised upwards less downwards, in J/m²", "methods_and_checks": ["Each is a shorted, periodic stack at 0 K, relaxed in r²SCAN+rVV10 in VASP from one domain, with interfaces that the learned potential PET-MAD proposed. The other methods are single points on that structure. The electrodes are strained onto the film, by amounts and in cells that can differ between members. An alloy is one ordered arrangement. A stack with an electrode of pure Fe, Co or Ni has collinear spin, and any other has no spin, even if it's magnetic. These energies have no measured values to be checked against. Faces of nearly the same energy can have very different barriers, and the search can miss a lower one. Between HfO₂, Hf₀.₅Zr₀.₅O₂ and ZrO₂ on one electrode, beyond the usual shift between those films, 30% of the barriers differed by over 0.25 eV (14% of their mean), and the worst by 2.5 eV, which can reverse the change on switching. So such a difference may come from the face that was found, and not from the film or electrode."], "members": [{"member": "AlN", "note": "Its cell has 25 Å², with an electrode strained by up to 4%. The film is reconstructed at the face that the polarisation points towards, which can move a barrier by several tenths of an eV. It has doubts on a distorted electrode and spin.", "r²SCAN+rVV10": -3.34, "PBEsol": -3.32, "LDA": -3.69, "RPBE": -2.53}, {"member": "Al₀.₆₇Sc₀.₃₃N", "note": "Its cell has 28 Å², with an electrode strained by up to 6%. It has doubts on a distorted electrode.", "r²SCAN+rVV10": -1.71, "PBEsol": -1.88, "LDA": -2.24, "RPBE": -0.95}], "agreement": {"margin": 0.03, "all methods": {"on_each_member's_sign": {"agree": 2, "disagree": 0}, "on_each_pair's_order": {"agree": 1, "disagree": 0}}, "PBEsol against r²SCAN+rVV10": {"on_each_member's_sign": {"agree": 2, "disagree": 0}, "on_each_pair's_order": {"agree": 1, "disagree": 0}, "mean_difference": -0.075, "mean_absolute_difference_as_percent_of_the_mean_size": 3.8, "mean_absolute_difference_in_changes_between_members_as_percent_of_their_mean_size": 11.7}, "LDA against r²SCAN+rVV10": {"on_each_member's_sign": {"agree": 2, "disagree": 0}, "on_each_pair's_order": {"agree": 1, "disagree": 0}, "mean_difference": -0.44, "mean_absolute_difference_as_percent_of_the_mean_size": 17.4, "mean_absolute_difference_in_changes_between_members_as_percent_of_their_mean_size": 11.0}, "RPBE against r²SCAN+rVV10": {"on_each_member's_sign": {"agree": 2, "disagree": 0}, "on_each_pair's_order": {"agree": 1, "disagree": 0}, "mean_difference": 0.785, "mean_absolute_difference_as_percent_of_the_mean_size": 31.1, "mean_absolute_difference_in_changes_between_members_as_percent_of_their_mean_size": 3.1}}}, {"quantity": "the energy of the change, with the film polarised upwards, in eV for each atom or OH added, removed or replaced, against the gases' molecules", "methods_and_checks": ["Each is a shorted, periodic stack at 0 K, relaxed in r²SCAN+rVV10 in VASP from one domain, with interfaces that the learned potential PET-MAD proposed. The other methods are single points on that structure. The electrodes are strained onto the film, by amounts and in cells that can differ between members. An alloy is one ordered arrangement. A stack with an electrode of pure Fe, Co or Ni has collinear spin, and any other has no spin, even if it's magnetic. These energies have no measured values to be checked against. Faces of nearly the same energy can have very different barriers, and the search can miss a lower one. Between HfO₂, Hf₀.₅Zr₀.₅O₂ and ZrO₂ on one electrode, beyond the usual shift between those films, 30% of the barriers differed by over 0.25 eV (14% of their mean), and the worst by 2.5 eV, which can reverse the change on switching. So such a difference may come from the face that was found, and not from the film or electrode."], "members": [{"member": "AlN", "note": "Its cell has 25 Å², with an electrode strained by up to 4%. The film is reconstructed at the face that the polarisation points towards, which can move a barrier by several tenths of an eV. It has doubts on a distorted electrode and spin.", "r²SCAN+rVV10": -2.84, "PBEsol": -2.43, "LDA": -2.82, "RPBE": -1.96}, {"member": "Al₀.₆₇Sc₀.₃₃N", "note": "Its cell has 28 Å², with an electrode strained by up to 6%. It has doubts on a distorted electrode.", "r²SCAN+rVV10": -2.84, "PBEsol": -2.52, "LDA": -2.91, "RPBE": -1.98}], "agreement": {"margin": 0.05, "all methods": {"on_each_member's_sign": {"agree": 2, "disagree": 0}, "on_each_pair's_order": {"agree": 0, "disagree": 0, "too_close_to_tell": 1}}, "PBEsol against r²SCAN+rVV10": {"on_each_member's_sign": {"agree": 2, "disagree": 0}, "on_each_pair's_order": {"agree": 0, "disagree": 0, "too_close_to_tell": 1}, "mean_difference": 0.365, "mean_absolute_difference_as_percent_of_the_mean_size": 12.9, "mean_absolute_difference_in_changes_between_members_as_percent_of_their_mean_size": null}, "LDA against r²SCAN+rVV10": {"on_each_member's_sign": {"agree": 2, "disagree": 0}, "on_each_pair's_order": {"agree": 0, "disagree": 0, "too_close_to_tell": 1}, "mean_difference": -0.025, "mean_absolute_difference_as_percent_of_the_mean_size": 1.6, "mean_absolute_difference_in_changes_between_members_as_percent_of_their_mean_size": null}, "RPBE against r²SCAN+rVV10": {"on_each_member's_sign": {"agree": 2, "disagree": 0}, "on_each_pair's_order": {"agree": 0, "disagree": 0, "too_close_to_tell": 1}, "mean_difference": 0.87, "mean_absolute_difference_as_percent_of_the_mean_size": 30.6, "mean_absolute_difference_in_changes_between_members_as_percent_of_their_mean_size": null}}}, {"quantity": "the energy of the change, with the film polarised downwards, in eV for each atom or OH added, removed or replaced, against the gases' molecules", "methods_and_checks": ["Each is a shorted, periodic stack at 0 K, relaxed in r²SCAN+rVV10 in VASP from one domain, with interfaces that the learned potential PET-MAD proposed. The other methods are single points on that structure. The electrodes are strained onto the film, by amounts and in cells that can differ between members. An alloy is one ordered arrangement. A stack with an electrode of pure Fe, Co or Ni has collinear spin, and any other has no spin, even if it's magnetic. These energies have no measured values to be checked against. Faces of nearly the same energy can have very different barriers, and the search can miss a lower one. Between HfO₂, Hf₀.₅Zr₀.₅O₂ and ZrO₂ on one electrode, beyond the usual shift between those films, 30% of the barriers differed by over 0.25 eV (14% of their mean), and the worst by 2.5 eV, which can reverse the change on switching. So such a difference may come from the face that was found, and not from the film or electrode."], "members": [{"member": "AlN", "note": "Its cell has 25 Å², with an electrode strained by up to 4%. The film is reconstructed at the face that the polarisation points towards, which can move a barrier by several tenths of an eV. It has doubts on a distorted electrode and spin.", "r²SCAN+rVV10": -0.24, "PBEsol": 0.15, "LDA": 0.06, "RPBE": 0.01}, {"member": "Al₀.₆₇Sc₀.₃₃N", "note": "Its cell has 28 Å², with an electrode strained by up to 6%. It has doubts on a distorted electrode.", "r²SCAN+rVV10": -1.37, "PBEsol": -0.9, "LDA": -0.98, "RPBE": -1.16}], "agreement": {"margin": 0.05, "all methods": {"on_each_member's_sign": {"agree": 1, "disagree": 1}, "on_each_pair's_order": {"agree": 1, "disagree": 0}}, "PBEsol against r²SCAN+rVV10": {"on_each_member's_sign": {"agree": 1, "disagree": 1}, "on_each_pair's_order": {"agree": 1, "disagree": 0}, "mean_difference": 0.43, "mean_absolute_difference_as_percent_of_the_mean_size": 53.4, "mean_absolute_difference_in_changes_between_members_as_percent_of_their_mean_size": 7.1}, "LDA against r²SCAN+rVV10": {"on_each_member's_sign": {"agree": 1, "disagree": 1}, "on_each_pair's_order": {"agree": 1, "disagree": 0}, "mean_difference": 0.345, "mean_absolute_difference_as_percent_of_the_mean_size": 42.9, "mean_absolute_difference_in_changes_between_members_as_percent_of_their_mean_size": 8.0}, "RPBE against r²SCAN+rVV10": {"on_each_member's_sign": {"agree": 1, "disagree": 0, "too_close_to_tell": 1}, "on_each_pair's_order": {"agree": 1, "disagree": 0}, "mean_difference": 0.23, "mean_absolute_difference_as_percent_of_the_mean_size": 28.6, "mean_absolute_difference_in_changes_between_members_as_percent_of_their_mean_size": 3.5}}}]}